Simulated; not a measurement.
{"material": "amorphous SiO₂/largely crystalline HfO₂ with an oxide layer of 50% Ac and 50% Zr", "family": "dipole layers between amorphous silica and largely crystalline hafnia", "design": {"dopant": "Zr", "codopant": "Ac", "share": 50}, "added_cations_1e14_per_cm2": {"Ac": 3.63, "Zr": 3.63}, "method": "Learned potentials made this structure. NEP89 quenched the two films, and PET-MAD relaxed them, and then, with every mass set to 25 u, melted the middle of the stack at 5000 K, held it at 3200 K for 4.5 ps, cooled it to 1400 K in 9 ps and then to 100 K, and relaxed it. r²SCAN at 500 eV (PAW, Γ point, dipole correction) then relaxed it for up to 12 steps, towards 0.12 eV/Å. Atoms tagged 0 stayed where the potentials put them, and those tagged 2 moved as one body. The undoped stacks' and crystalline oxides' values were calculated beforehand in the DFT code, with the same PAW files. A threshold shift is the vacuum step of a blank, which is the same stack with a layer of HfO₂, less this stack's.", "check_against_measurements": "This method missed its check: for six elements, differences between mean shifts were 0.32 V off, where 0.25 was allowed and predicting no change gives 0.44. That supports a large change's direction, and not its size. The other quantities are unchecked. No measured shift was compared for Ac. No measured shift was compared for Zr.", "limits": "There is no silicon channel, gate metal or fixed charge, and the layer was put at the interface by hand. The potentials have no explicit long-range electrostatics. PET-MAD's energies favour large dipoles more than r²SCAN's do, so it probably exaggerates differences between layers. The slab's free faces can set its gap. The melt's height is fixed by an assumed volume for each oxide, which the added thickness mostly repeats.", "note": "This is one small glass. Its step scatters from glass to glass by 0.6 to 1.2 V, depending on the layer, so only the mean of many is a prediction. A state's shares are as the DFT code divides it among the atoms, and another division would give other shares.", "zero_of_the_shifts": "The blank only adds HfO₂ to HfO₂, which should shift nothing, yet its vacuum step lies 0.26 ± 0.05 V from that of the stack with no layer, for an unknown cause. So the zero of these shifts is unsure by about that much, and those from the blank were mostly more negative than the measured ones.", "threshold_shift_of_all_cells_V": {"mean": -0.488, "standard_error": 0.071, "cells": 126, "mean_from_the_stack_with_no_layer": -0.225}, "r2SCAN": {"vacuum_step_hafnia_less_silica_eV": -1.935, "slab_gap_eV": 3.95, "highest_filled_state_shares": {"Si": 0.03, "O": 0.95, "Hf": 0.0, "Zr": 0.0, "Ac": 0.02}, "lowest_empty_state_shares": {"Si": 0.0, "O": 0.39, "Hf": 0.21, "Zr": 0.36, "Ac": 0.04}, "threshold_shift_V": 0.151, "largest_force_left_eV_per_angstrom": 0.096, "dopants": {"Ac": {"effective_coordination_number": 6.07, "oxygen_bond_angstrom": 2.595, "share_of_its_oxygens_on_Si": 0.48, "share_of_its_oxygens_on_Hf": 0.52}, "Zr": {"effective_coordination_number": 4.98, "oxygen_bond_angstrom": 2.063, "share_of_its_oxygens_on_Si": 0.33, "share_of_its_oxygens_on_Hf": 0.5}}, "Si_O_Si_bridges": 42, "oxygens_on_one_Si": 12, "O_O_bonds": 0}, "structure_from_the_learned_potentials": {"cell_angstrom": [10.5, 10.5, 29.0], "elements": "Si Si Si O O Si O Si O O O O O Si O Si O Si O O O Si O O Si O O O O O Si Si Si O Si Si O Si O O O O Si O Si O O O O O Si Si O O O Si Si O O O Si O O Si O O O O O O O O O O Hf O Hf Hf Hf O O Hf O O O O O O Hf Hf O Hf Hf O O Hf Hf O O Hf Hf Hf O O O Hf O Hf O Hf Hf O O O O O Hf O O Hf O O O O O O O O O O Hf O O O O O Hf O O Hf O O O Hf Zr O O Zr O O O O Ac O O O O O O Ac O Ac Zr O Zr Ac", "tags": "0111111110000101010111011111001000110011111001111100000000010000100101112111222211211221122121221212212121112212111211221111212112112221212222211111111111111111111111", "positions_angstrom": [[6.223, 4.49, 6.437], [6.078, 4.554, 9.518], [9.452, 1.666, 10.468], [4.468, 2.836, 12.405], [7.134, 9.463, 13.491], [1.232, 5.337, 10.852], [0.909, 4.984, 9.312], [9.512, 5.973, 12.779], [0.28, 0.794, 10.076], [4.187, 0.811, 5.786], [7.568, 8.087, 5.888], [6.368, 3.982, 7.965], [7.666, 4.291, 5.689], [5.927, 0.082, 13.282], [9.73, 7.758, 7.369], [5.475, 2.162, 11.31], [4.166, 2.169, 7.98], [9.191, 2.989, 13.319], [9.373, 4.705, 7.623], [9.343, 1.831, 12.114], [4.445, 5.713, 12.714], [2.901, 9.911, 12.456], [4.89, 8.663, 6.241], [2.178, 8.842, 13.446], [7.669, 8.032, 14.106], [6.873, 5.975, 9.92], [6.722, 9.088, 10.395], [6.412, 1.143, 12.157], [3.679, 10.112, 8.08], [10.27, 10.38, 7.097], [7.286, 10.26, 9.343], [9.988, 9.17, 8.11], [6.169, 7.696, 6.697], [6.127, 0.39, 8.262], [6.269, 7.562, 9.883], [4.132, 6.034, 11.151], [9.416, 6.224, 5.339], [9.2, 7.764, 5.834], [9.592, 3.148, 9.821], [2.519, 6.313, 11.032], [4.5, 9.936, 12.798], [8.224, 7.004, 12.926], [0.958, 9.763, 10.298], [8.571, 9.499, 8.787], [10.389, 3.931, 8.636], [4.86, 7.413, 10.66], [8.017, 1.039, 10.033], [6.37, 3.293, 10.542], [0.01, 9.222, 11.482], [9.456, 3.545, 18.722], [9.216, 4.729, 5.993], [3.746, 9.859, 6.46], [6.428, 7.874, 8.32], [5.076, 3.48, 5.831], [2.205, 9.547, 5.919], [0.645, 10.102, 5.763], [0.906, 2.618, 6.094], [0.977, 9.071, 8.731], [0.717, 1.18, 5.291], [4.535, 4.937, 9.974], [3.995, 2.358, 6.36], [5.842, 6.102, 6.398], [2.51, 2.918, 5.968], [4.596, 0.791, 8.743], [4.599, 1.199, 10.308], [0.59, 2.769, 7.714], [10.373, 3.712, 5.417], [2.508, 9.725, 10.865], [10.183, 8.895, 5.068], [8.953, 8.267, 15.073], [7.942, 2.816, 14.3], [4.383, 5.962, 16.105], [9.798, 4.566, 22.11], [8.131, 5.372, 16.294], [8.078, 4.956, 18.267], [1.204, 8.327, 19.543], [1.049, 0.431, 22.403], [6.298, 8.339, 23.5], [2.794, 3.092, 23.502], [6.298, 9.813, 22.11], [6.647, 3.679, 18.841], [9.952, 1.899, 19.821], [6.298, 1.84, 21.917], [1.07, 0.64, 20.188], [6.202, 0.706, 18.278], [4.546, 1.796, 23.875], [1.048, 1.801, 23.875], [9.911, 6.089, 18.225], [6.079, 2.034, 19.817], [9.798, 3.094, 23.502], [2.799, 9.816, 22.116], [9.889, 7.455, 19.777], [6.295, 3.091, 23.502], [2.981, 1.716, 15.247], [1.048, 7.049, 23.875], [9.801, 8.343, 23.504], [4.61, 9.775, 18.693], [2.798, 1.843, 21.916], [1.086, 7.638, 16.111], [4.548, 0.429, 22.401], [4.546, 5.677, 22.395], [8.042, 9.94, 18.712], [6.301, 7.089, 21.913], [4.675, 5.882, 20.182], [8.044, 1.796, 23.873], [9.959, 6.508, 16.087], [9.38, 8.561, 18.031], [2.644, 1.913, 19.674], [8.049, 7.046, 23.869], [1.047, 5.682, 22.399], [6.285, 7.29, 19.887], [1.044, 4.243, 23.928], [4.289, 3.109, 19.407], [2.804, 5.411, 18.419], [4.758, 9.626, 16.458], [4.546, 4.237, 23.923], [0.917, 4.564, 18.586], [1.101, 3.202, 20.136], [9.804, 1.845, 21.918], [2.799, 8.341, 23.502], [0.492, 0.837, 15.758], [5.097, 3.295, 16.572], [1.006, 5.928, 20.248], [7.983, 0.996, 20.233], [8.046, 4.238, 23.924], [8.024, 5.998, 20.102], [9.8, 9.816, 22.115], [8.08, 8.624, 20.219], [6.387, 8.634, 18.24], [6.297, 4.563, 22.11], [2.876, 7.085, 19.739], [6.16, 6.148, 18.061], [4.549, 7.044, 23.868], [2.797, 7.092, 21.915], [9.809, 7.095, 21.916], [4.496, 0.704, 20.284], [8.047, 5.678, 22.397], [3.6, 8.025, 18.003], [2.795, 4.565, 22.113], [8.048, 0.427, 22.402], [4.55, 9.486, 23.927], [8.047, 9.488, 23.927], [1.05, 9.491, 23.932], [4.689, 4.65, 18.098], [2.525, 2.842, 12.969], [8.874, 4.483, 12.691], [1.794, 2.765, 17.82], [4.577, 1.259, 16.217], [10.47, 6.15, 11.494], [2.475, 4.058, 14.511], [5.71, 0.931, 14.645], [2.11, 0.836, 12.789], [1.057, 9.708, 17.453], [0.178, 2.812, 13.976], [6.424, 7.335, 14.895], [0.545, 4.694, 16.464], [4.584, 8.458, 20.233], [3.211, 0.606, 18.052], [10.443, 6.114, 14.107], [6.211, 4.466, 14.558], [9.606, 0.651, 18.297], [10.437, 10.164, 13.64], [1.25, 2.735, 15.82], [1.586, 3.976, 11.663], [5.328, 7.655, 16.627], [2.521, 6.504, 14.383]]}, "structure_after_r2SCAN": {"cell_angstrom": [10.5, 10.5, 29.0], "elements": "Si Si Si O O Si O Si O O O O O Si O Si O Si O O O Si O O Si O O O O O Si Si Si O Si Si O Si O O O O Si O Si O O O O O Si Si O O O Si Si O O O Si O O Si O O O O O O O O O O Hf O Hf Hf Hf O O Hf O O O O O O Hf Hf O Hf Hf O O Hf Hf O O Hf Hf Hf O O O Hf O Hf O Hf Hf O O O O O Hf O O Hf O O O O O O O O O O Hf O O O O O Hf O O Hf O O O Hf Zr O O Zr O O O O Ac O O O O O O Ac O Ac Zr O Zr Ac", "tags": "0111111110000101010111011111001000110011111001111100000000010000100101112111222211211221122121221212212121112212111211221111212112112221212222211111111111111111111111", "positions_angstrom": [[6.223, 4.49, 6.437], [6.078, 4.574, 9.498], [9.465, 1.66, 10.419], [4.525, 2.845, 12.385], [7.099, 9.425, 13.337], [1.239, 5.338, 10.762], [0.958, 4.99, 9.216], [9.436, 5.928, 12.606], [0.292, 0.792, 10.039], [4.187, 0.811, 5.786], [7.568, 8.087, 5.888], [6.368, 3.982, 7.965], [7.666, 4.291, 5.689], [5.919, 0.065, 13.16], [9.73, 7.758, 7.369], [5.492, 2.167, 11.262], [4.166, 2.169, 7.98], [9.15, 2.988, 13.208], [9.373, 4.705, 7.623], [9.317, 1.783, 12.057], [4.439, 5.69, 12.61], [2.876, 9.923, 12.381], [4.89, 8.663, 6.241], [2.161, 8.861, 13.371], [7.586, 7.969, 13.908], [6.871, 5.986, 9.93], [6.732, 9.102, 10.389], [6.441, 1.118, 12.045], [3.679, 10.112, 8.08], [10.27, 10.38, 7.097], [7.291, 10.269, 9.328], [9.988, 9.17, 8.11], [6.169, 7.696, 6.697], [6.127, 0.39, 8.262], [6.275, 7.578, 9.881], [4.116, 6.049, 11.07], [9.416, 6.224, 5.339], [9.2, 7.764, 5.834], [9.62, 3.168, 9.836], [2.501, 6.34, 10.978], [4.481, 9.952, 12.696], [8.15, 6.966, 12.715], [0.972, 9.762, 10.262], [8.571, 9.499, 8.787], [10.389, 3.931, 8.636], [4.844, 7.436, 10.613], [8.031, 1.075, 9.946], [6.373, 3.313, 10.513], [0.009, 9.177, 11.401], [9.397, 3.514, 18.513], [9.216, 4.729, 5.993], [3.746, 9.859, 6.46], [6.428, 7.874, 8.32], [5.076, 3.48, 5.831], [2.205, 9.547, 5.919], [0.645, 10.102, 5.763], [0.906, 2.618, 6.094], [0.977, 9.071, 8.731], [0.717, 1.18, 5.291], [4.522, 4.956, 9.897], [3.995, 2.358, 6.36], [5.842, 6.102, 6.398], [2.51, 2.918, 5.968], [4.596, 0.791, 8.743], [4.567, 1.224, 10.294], [0.59, 2.769, 7.714], [10.373, 3.712, 5.417], [2.526, 9.706, 10.79], [10.183, 8.895, 5.068], [8.846, 8.199, 14.9], [7.922, 2.793, 14.195], [4.332, 5.914, 15.961], [9.743, 4.546, 21.868], [8.068, 5.365, 16.119], [8.021, 4.923, 18.059], [1.145, 8.297, 19.352], [0.994, 0.411, 22.161], [6.243, 8.319, 23.258], [2.739, 3.073, 23.261], [6.243, 9.793, 21.869], [6.587, 3.66, 18.639], [9.9, 1.867, 19.576], [6.242, 1.821, 21.676], [1.026, 0.612, 19.946], [6.149, 0.688, 18.041], [4.491, 1.776, 23.634], [0.993, 1.781, 23.634], [9.841, 6.057, 18.032], [6.018, 2.006, 19.573], [9.742, 3.075, 23.261], [2.744, 9.796, 21.875], [9.831, 7.441, 19.549], [6.24, 3.072, 23.26], [2.968, 1.715, 15.018], [0.993, 7.029, 23.634], [9.746, 8.324, 23.262], [4.56, 9.742, 18.458], [2.743, 1.823, 21.675], [0.989, 7.637, 15.917], [4.492, 0.409, 22.16], [4.49, 5.658, 22.154], [7.986, 9.916, 18.474], [6.246, 7.07, 21.672], [4.621, 5.862, 19.969], [7.988, 1.776, 23.632], [9.866, 6.518, 15.911], [9.317, 8.52, 17.811], [2.592, 1.903, 19.435], [7.994, 7.026, 23.627], [0.992, 5.663, 22.158], [6.231, 7.269, 19.653], [0.989, 4.223, 23.687], [4.237, 3.083, 19.199], [2.743, 5.384, 18.231], [4.724, 9.583, 16.239], [4.491, 4.218, 23.682], [0.854, 4.545, 18.376], [1.041, 3.176, 19.926], [9.749, 1.826, 21.677], [2.743, 8.322, 23.26], [0.475, 0.859, 15.58], [5.029, 3.255, 16.393], [0.938, 5.903, 20.031], [7.93, 0.964, 20.003], [7.991, 4.219, 23.683], [7.963, 5.978, 19.893], [9.745, 9.796, 21.874], [8.02, 8.621, 19.999], [6.336, 8.609, 18.017], [6.242, 4.543, 21.868], [2.815, 7.061, 19.502], [6.104, 6.129, 17.856], [4.494, 7.024, 23.627], [2.741, 7.073, 21.674], [9.753, 7.075, 21.675], [4.446, 0.67, 20.053], [7.991, 5.658, 22.156], [3.525, 8.016, 17.796], [2.739, 4.546, 21.872], [7.992, 0.408, 22.161], [4.495, 9.466, 23.685], [7.991, 9.468, 23.686], [0.995, 9.472, 23.691], [4.63, 4.632, 17.867], [2.551, 2.815, 12.856], [8.796, 4.443, 12.51], [1.75, 2.745, 17.634], [4.528, 1.239, 16.028], [10.434, 6.114, 11.354], [2.461, 4.046, 14.371], [5.736, 0.924, 14.516], [2.069, 0.842, 12.658], [1.036, 9.704, 17.275], [0.15, 2.894, 13.829], [6.333, 7.274, 14.67], [0.504, 4.686, 16.288], [4.541, 8.437, 20.013], [3.183, 0.598, 17.814], [10.335, 6.066, 13.949], [6.127, 4.423, 14.332], [9.545, 0.624, 18.064], [10.331, 10.147, 13.537], [1.21, 2.754, 15.628], [1.621, 3.98, 11.554], [5.278, 7.612, 16.407], [2.42, 6.483, 14.19]]}, "run_times": ["melt and quench of 2 cells with the learned potential PET-MAD, 64 runs (166 atoms): 3,029 to 5,940 s each on 4 vCPUs (AMD EPYC, Intel Xeon).", "r²SCAN relaxation, 128 runs (166 atoms): 300 to 3,095 s each on 16 vCPUs (AMD EPYC, Intel Xeon).", "HSE06 single point, 4 runs (166 atoms): 790 to 1,558 s each on 16 vCPUs (AMD EPYC, Intel Xeon)."]}